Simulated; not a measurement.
{"formula": "V3SIBr6", "space_group": "Cm", "property": "electric field gradients and quadrupole couplings", "method": {"name": "r²SCAN+U+rVV10 (U = 1 eV on V)", "program": "dft", "known_error": "In our tests on 74 crystals, none a known magnet or with a U, 83 quadrupole couplings lay typically 10% from the measured ones, but small ones can be far off, and in four salts with nearly degenerate d orbitals Fe's Mössbauer splittings were mostly 1.6 to 3 times too large."}, "notes": ["The gradients are for atoms at rest. Vzz is the tensor's principal value of largest size. A coupling is the size of eQVzz/h, for the isotope's tabulated quadrupole moment Q (Stone, IAEA, INDC(NDS)-0833, 2021). A site's number counts its element's sites in the structure's order.", "Spin–orbit coupling is left out, which can move the gradients at and beside I. In our tests it moved some heavy elements' by next to nothing, and Bi's in Bi₂Se₃ by over half.", "The gradients are those of the magnetic state, whose order, uneven filling of the orbitals or slight distortion can give a site a gradient or an asymmetry that the structure's symmetry forbids. Where it makes a site's atoms differ, the largest is given. An NQR line leaves out the hyperfine field of that order, which would split it.", "The remaining notes are on the crystal's structure and ground state.", "In our tests on five chlorides and bromides, the gap in r²SCAN with a U was up to 1.5 eV too narrow.", "r²SCAN+U+rVV10 can choose the wrong magnetic order, or give one to a crystal that really has none.", "With a U, an order of the d orbitals can distort a crystal far more than it really does."], "caution": "Some of these results are doubtful; see the notes after them.", "values": {"sites": {"V1": {"Vzz_1e21_V_per_m2": -9.12, "asymmetry": 0.01, "isotope": "51V", "quadrupole_coupling_size_MHz": 11.5, "highest_NQR_line_MHz": 2.46}, "V2": {"Vzz_1e21_V_per_m2": -6.25, "asymmetry": 0.65, "isotope": "51V", "quadrupole_coupling_size_MHz": 7.86, "highest_NQR_line_MHz": 1.61}, "S": {"Vzz_1e21_V_per_m2": -1.4, "asymmetry": 0.92, "isotope": "33S", "quadrupole_coupling_size_MHz": 2.34, "highest_NQR_line_MHz": 1.33}, "I": {"Vzz_1e21_V_per_m2": -3.44, "asymmetry": 0.6, "isotope": "127I", "quadrupole_coupling_size_MHz": 57.1, "highest_NQR_line_MHz": 16.2}, "Br1": {"Vzz_1e21_V_per_m2": -27.8, "asymmetry": 0.01, "Vzz_axis": "at 88° to its shortest bond (to V)", "isotope": "79Br", "quadrupole_coupling_size_MHz": 207, "highest_NQR_line_MHz": 104}, "Br2": {"Vzz_1e21_V_per_m2": -26.8, "asymmetry": 0.3, "Vzz_axis": "at 87° to its shortest bond (to V)", "isotope": "79Br", "quadrupole_coupling_size_MHz": 200, "highest_NQR_line_MHz": 102}, "Br3": {"Vzz_1e21_V_per_m2": -21.8, "asymmetry": 0.21, "Vzz_axis": "at 89° to its shortest bond (to V)", "isotope": "79Br", "quadrupole_coupling_size_MHz": 162, "highest_NQR_line_MHz": 81.8}, "Br4": {"Vzz_1e21_V_per_m2": -20.8, "asymmetry": 0.56, "Vzz_axis": "at 89° to its shortest bond (to V)", "isotope": "79Br", "quadrupole_coupling_size_MHz": 155, "highest_NQR_line_MHz": 81.5}}}, "structure": {"cell": {"a": 13.011, "b": 7.313, "c": 6.175, "beta": 90.67}, "sites": [["V", "2a", 0, 0, 0], ["V", "4b", 0.2417, 0.2313, 0.9934], ["S", "2a", 0.16, 0, 0.7942], ["I", "2a", 0.8279, 0, 0.2737], ["Br", "2a", 0.3247, 0, 0.2477], ["Br", "2a", 0.6649, 0, 0.7781], ["Br", "4b", 0.0813, 0.2417, 0.2377], ["Br", "4b", 0.4109, 0.2528, 0.7781]], "relaxed_in": "r²SCAN+U+rVV10 (U = 1 eV on V)", "starting_structure": "a calculated one, made by putting other elements into a structure from the Materials Project or the Crystallography Open Database and relaxing it with the learned potential PET-OMat"}, "ground_state": {"method": "r²SCAN+U+rVV10", "program": "dft", "energy_above_hull_meV_per_atom": 42, "magnetic_order": "ferromagnetic", "kind_of_order_is_decided_in_this_method": false}, "notes_on_the_results": {"notes": ["By Löwdin's projections, Br1's p orbital along the axis of Vzz holds 1.94 electrons, and the two across it 1.71 each on average; Br2's p orbital along the axis of Vzz holds 1.94 electrons, and the two across it 1.73 each on average; Br3's p orbital along the axis of Vzz holds 1.90 electrons, and the two across it 1.74 each on average. These counts move charge from anions to cations, so they compare only between sites with like neighbours, and to about 0.03 electron. In our tests such counts followed large changes of a gradient, but not always those of about 10%.", "Where the asymmetry is near 1, Vzz's sign and axis say little.", "The remaining notes are on the crystal's structure and ground state.", "The crystal's relaxation began in space group P3m1 with 11 atoms in the primitive cell, and didn't keep that symmetry.", "The magnetic order is undecided, since an order that lay near or below parallel spins in rougher runs has no final run on this structure.", "The electrons with a U may settle in several states, and this is the lowest that a search found in this cell."]}, "run_times": {"this_property": ["r²SCAN+U+rVV10 single point with electric field gradients (22 atoms, 72 k-points, spin-polarised): 3.1 min on 16 vCPUs (Intel Xeon).", "r²SCAN+U+rVV10 single point (22 atoms, 72 k-points, spin-polarised): 4.3 min on 16 vCPUs (Intel Xeon).", "Together these used 2.0 vCPU-hours."]}}